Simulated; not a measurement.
{"formula": "LaVO4", "space_group": "P2_1/c", "property": "Seebeck coefficient against doping and temperature", "of": {"carriers": "electrons"}, "method": {"name": "Boltzmann equation at a constant relaxation time, on HSE06's bands with spin–orbit coupling, as our own script fitted them to its levels and r²SCAN's", "program": "The DFT code and BoltzTraP2 26.3.1"}, "notes": ["BoltzTraP2 interpolated the bands from 127 k-points that symmetry leaves distinct, and misses further points near the edges by about 2 meV.", "Each mass is that of one parabolic band with as many electrons and the same conductivity or Seebeck coefficient.", "The values without an axis are for grains of all orientations side by side. In so low a symmetry the axes are the conductivity's principal ones, which are found anew at each doping and temperature.", "While one sign of carrier conducts, the coefficient depends on how the relaxation time changes with energy, and not on its length. The second set of values has scattering in proportion to the density of states, which in doped crystals missed measurements by more, nearly always falling short, and sometimes had the wrong sign.", "Doping only moves the Fermi level in the static crystal's bands, which is crude at 10²¹ per cm³. Phonon drag and polarons are left out, and whether the crystal can be so doped or so heated isn't calculated.", "The remaining notes are on the crystal's structure and ground state.", "A real form can lie above another if it is made at high pressure or temperature. DFT can also misrank two forms, as r²SCAN puts rutile above anatase, and hcp Co above bcc.", "In our tests on thirteen oxides of pentavalent V, the gap in r²SCAN was from 13% narrower than the measured one to 30% wider, and more often wider."], "caution": "Some of these results are doubtful; see the notes after them.", "values": {"net_doping_per_cm3": [1e+18, 1e+19, 1e+20, 1e+21], "seebeck_coefficient_microvolt_per_K": {"300 K": [-753, -555, -357, -160], "600 K": [-805, -607, -408, -209], "900 K": [-839, -641, -442, -244]}, "seebeck_coefficient_with_scattering_by_density_of_states_microvolt_per_K": {"300 K": [-728, -529, -332, -141], "600 K": [-784, -586, -387, -188], "900 K": [-818, -620, -421, -222]}, "seebeck_coefficient_by_axis_microvolt_per_K": {"best conducting": {"300 K": [-751, -552, -354, -156], "600 K": [-799, -600, -402, -202], "900 K": [-829, -631, -432, -233]}, "second": {"300 K": [-752, -553, -356, -162], "600 K": [-805, -606, -408, -209], "900 K": [-834, -636, -437, -238]}, "third": {"300 K": [-765, -566, -368, -166], "600 K": [-822, -624, -426, -228], "900 K": [-870, -672, -474, -278]}}, "conductivity_over_relaxation_time_1e18_per_ohm_m_s": {"300 K": [0.0058, 0.058, 0.57, 5.2], "600 K": [0.0039, 0.039, 0.39, 3.6], "900 K": [0.0027, 0.027, 0.27, 2.6]}, "conductivity_over_relaxation_time_by_axis_1e18_per_ohm_m_s": {"best conducting": {"300 K": [0.0085, 0.085, 0.84, 7.7], "600 K": [0.0056, 0.056, 0.55, 5.1], "900 K": [0.0037, 0.037, 0.37, 3.5]}, "second": {"300 K": [0.0061, 0.061, 0.6, 5.5], "600 K": [0.0041, 0.041, 0.41, 3.8], "900 K": [0.0029, 0.029, 0.28, 2.7]}, "third": {"300 K": [0.0028, 0.028, 0.28, 2.6], "600 K": [0.0021, 0.021, 0.21, 1.9], "900 K": [0.0016, 0.016, 0.16, 1.5]}}, "fermi_level_above_the_conduction_band_bottom_eV": {"300 K": [-0.17, -0.12, -0.05, 0.02], "600 K": [-0.4, -0.28, -0.16, -0.03], "900 K": [-0.64, -0.46, -0.29, -0.1]}, "conductivity_mass_in_electron_masses": {"300 K": [4.9, 4.9, 4.9, 5.4], "600 K": [7.2, 7.2, 7.2, 7.8], "900 K": [10, 10, 10, 11]}, "seebeck_mass_in_electron_masses": {"300 K": [7.5, 7.5, 7.4, 6.7], "600 K": [5.6, 5.6, 5.5, 5.2], "900 K": [4.8, 4.8, 4.8, 4.6]}, "highest_power_factor_over_relaxation_time_1e10_W_per_m_K2_s": {"300 K": 14, "600 K": 16, "900 K": 15}, "doping_at_that_power_factor_per_cm3": {"300 K": 8e+20, "600 K": 1e+21, "900 K": 1e+21}, "seebeck_coefficient_at_that_power_factor_microvolt_per_K": {"300 K": -183, "600 K": -209, "900 K": -244}, "gap_of_these_bands_eV": 5.15}, "structure": {"cell": {"a": 6.724, "b": 7.29, "c": 8.4, "beta": 125.73}, "sites": [["La", "4e", 0.1756, 0.1564, 0.2781], ["V", "4e", 0.3138, 0.6649, 0.1988], ["O", "4e", 0.1116, 0.6562, 0.6141], ["O", "4e", 0.1814, 0.0016, 0.7541], ["O", "4e", 0.3424, 0.6054, 0.0181], ["O", "4e", 0.391, 0.2202, 0.1183]], "relaxed_in": "r²SCAN", "starting_structure": "a measured one from the Crystallography Open Database"}, "ground_state": {"method": "r²SCAN", "program": "dft", "energy_above_hull_meV_per_atom": 10, "magnetic_order": "none"}, "notes_on_the_results": {"notes": ["The bands are r²SCAN's, corrected by a fit to HSE06's own levels at 36 k-points. Near the edges the fit misses a point that is left out of it by about 4 meV, on average.", "The bands have a gap of 5.15 eV, against a gap of 3.94 eV in r²SCAN with spin–orbit coupling. HSE06 places f bands only roughly, so these results would be unreliable if the narrow f bands of La lay near a band edge, which this calculation doesn't tell.", "Within 0.3 eV of their bottom, the conduction bands have minima at the zone-boundary point k = (0.5, 0.5, 0) (one valley), at the zone-boundary point k = (0, 0.5, 0.5) (one valley, shared by 2 bands, 0.16 eV higher) and at a point near k = (0.08, 0.33, 0.22) (4 valleys, 0.25 eV higher). Here k is in the reciprocal axes of the conventional cell. Valleys with a barrier of under 15 meV between them count as one.", "The highest power factor is sought among the dopings of 10¹⁷ to 10²¹ per cm³ that give the coefficient the carriers' own sign, and leave the Fermi level within 0.5 eV of the gap. At 600 and 900 K it is still rising at one of those limits.", "The remaining notes are on the crystal's structure and ground state.", "The crystal lies 10 meV per atom above another structure of this formula, one from the Materials Project in space group I4_1/amd."], "on_the_method": {"known_error": "In our only tests with gaps over 1 eV in r²SCAN, on three oxides and TiCoSb, whose gaps reach 2.2 eV, it fell short of all 14 measured coefficients, typically by a third."}}, "run_times": {"this_property": ["r²SCAN+SOC single point with band energies, 5 runs (24 atoms, 36 k-points): from 23 s (bands at 6 k-points) to 61 s (bands at 46 k-points) on 16 vCPUs, summing to 3.6 min.", "Gaussian-process model of a hybrid's correction to the bands, 3 runs: 1 to 3 s each on 4 vCPUs (AMD EPYC), summing to 5 s.", "HSE06+SOC single point with band energies, 3 runs (24 atoms, 12 k-points, light settings): from 88 s (bands at 9 k-points) to 2.9 min (bands at 12 k-points) on 32 vCPUs (AMD EPYC), summing to 6.3 min.", "BoltzTraP2, band interpolation and Boltzmann transport (24 atoms, 25 bands, 127 irreducible k-points): 8 s on 4 vCPUs (AMD EPYC).", "BoltzTraP2, band interpolation and search for valleys (24 atoms, 25 bands, 127 irreducible k-points): 3 s on 4 vCPUs (AMD EPYC).", "Together these used 4.3 vCPU-hours."]}}